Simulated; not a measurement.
{"formula": "MgRu2Ga2", "space_group": "P4/mbm", "property": "Bader charges", "method": {"name": "r²SCAN, with Bader's analysis of the density", "program": "our DFT code", "known_error": "In our tests on over 100 crystals, our DFT code's and VASP's mean charges of an element differed by 0.01 e in the median, and by about 0.3 e at most, in perchlorates, where our DFT code's match a calculation with all the electrons."}, "notes": ["A Bader charge is not an oxidation state: in a salt it's usually smaller, and in an alloy it also counts how the atoms share the space.", "Our own script averages the atoms' charges, and gives any maximum of the density on a bond between two like atoms of a non-metal or metalloid to those atoms.", "Electrons between the atoms, as in an electride, count as an atom's unless the density has a maximum there."], "structure": {"cell": {"a": 6.911, "c": 3.076}, "sites": [["Mg", "2a", 0, 0, 0], ["Ru", "4h", 0.1606, 0.6606, 0.5], ["Ga", "4g", 0.3653, 0.8653, 0]], "relaxed_in": "r²SCAN", "starting_structure": "a calculated one from the Open Quantum Materials Database"}, "values": {"mean_charges_e": {"Mg": 1.61, "Ru": -0.89, "Ga": 0.09}, "mean_basin_volumes_Å3": {"Mg": 5.7, "Ru": 20.4, "Ga": 13.5}}, "ground_state": {"method": "r²SCAN", "program": "our DFT code", "energy_above_hull_meV_per_atom": 0, "magnetic_order": "none"}, "run_times": {"this_property": ["Our DFT code, r²SCAN single point with Bader charges (10 atoms, 550 k-points): 26 s on 4 vCPUs (AMD EPYC)."]}}